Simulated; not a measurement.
{"film": "Cu", "face": "Cu(111)", "precursor": "Cu(P(CH3)3)(acac)", "co_reactants": ["O2", "NH3"], "abbreviations": {"Hacac": "acetylacetone (enol), C5H8O2", "acac": "acetylacetonate, C5H7O2"}, "about": "A calculated cycle of thermal atomic layer deposition (ALD), in growth on one face of the film itself, so it says nothing of nucleation on another material. Its values are calculated, and use a measurement only where they say so. The precursor and the process may never have been tried, and volatility wasn't calculated. * marks an adsorbed species, (g) a gas and (s) a solid. Formulas show which atoms are joined, and no multiple bonds.", "caveat": "In rev-vdW-DF2's tests of this slab with Cl, CO and an adatom, a finer k-mesh than the energies' moved an energy of adsorption by up to 0.02 eV (1.4%), a wider cell (where the site was the same) by 0.03 eV (2.2%), and more held layers by 0.04 eV (3.0%), where the percentages are of those energies' mean size.", "series": ["Thermal ALD on Cu(111) with O2 and then NH3, in which the metal's precursor changes", "Thermal ALD on Cu(111) from Cu(P(CH3)3)(acac), in which the co-reactant changes", "Thermal ALD from Cu(P(CH3)3)(acac) and O2 and then NH3, in which the film or its face changes"], "conditions": "Cu(P(CH3)3)(acac) at 10 Pa for 2 s, then O2 at 100 Pa for 10 s, then NH3 at 100 Pa for 10 s, each followed by 5 s in vacuum.", "method": {"slab": "The slab was cut from the crystal at rev-vdW-DF2's lattice (a = 3.608 Å), and is 6.2 Å thick, with its lowest 50% of atoms held.", "dft": "Plane-wave PAW DFT in our DFT code. Each adsorbed fragment and each step was calculated alone on a slab about 11 to 14 Å wide. Learned potentials proposed poses and paths, and rev-vdW-DF2 gave the structures and the adsorbates' harmonic vibrations. r²SCAN+rVV10, optB88-vdW and RPBE are single points on those. optB88-vdW is close kin to rev-vdW-DF2, so their agreement shows little. RPBE has no dispersion, and can leave a molecule unbound on those structures, which acts as a false barrier to its landing, so its kinetics means little for bulky precursors.", "network": "The steps were listed by rule: the loss of each ligand, the scissions of small fragments, chosen transfers of H and of ligands, and the ways to volatile products. A step outside that list may be faster. A metal complex or silane that any of our cycles doses is taken only in the pose in which it lands, even where a step makes it on the face. Some have a form that is lower by 0.2 to about 2 eV, so such a step can be far too slow. A larger ligand breaks down only by the one or two routes that a rough search with the learned potential PET-MAD found easiest, and takes H in one order. That choice matters: for one Ru precursor, adding other cycles' carbon fragments cut the growth 7 to 600 times, and the precursor's own deposition thousands of times.", "rates": "Harmonic transition-state theory, on the adsorbates' own modes less a saddle's lowest, with those under 50 cm⁻¹ raised to that, and ideal gases with their full entropy. There's no tunnelling, and equivalent paths count once. Diffusion and a molecule's landing in its adsorbed state are assumed to have no barrier. An atom joins or leaves a solid, with no barrier, as a bare adatom. On a flat face a lone one usually lies well above the solid, so the last ligand may leave more easily at a real step or island. A metal atom can also do so with one of the face's O, as at a kink, and in a further run with one halogen. Either can give etching, which may or may not be real. Where DFT's layers of a compound film's own elements, or of Al or Zn, gather into islands, atoms also pass straight between those and the solids, which can speed etching as well as growth, though a step's values are a lone adatom's. Other atoms first have to leave theirs.", "simulation": "Our own mean-field rate equations, with 15 sites a nm² and nothing fitted to measurements, ran from the clean face for up to 100 cycles. Residues can go on building up for thousands, so even a growth that isn't marked as still changing may later fall, or stop. By-products never return, one with a metal, Si or B but no C or H leaves no faster than its vapour pressure in that functional allows (where it isn't also a reactant, and the calculated solids and 100 Pa of O2 can make it up; RPBE's is often many powers of ten above the others', and can give false etching), and the face keeps its structure. In a cycle, residues stay on top and block the face, and a solid that their chemical potentials favour is only noted. The precursor was also run by itself, on the steps that all its cycles on this face share, and once more with its metal's carbides, nitrides, oxides and phosphides free to grow and one atomic layer of the film within reach. Any carbon of its own can also become graphite, with no barrier, in a third such run, and in no other. In those three its own O, and its N except on a nitride, are crowded as its other fragments are. No other solid has a surface of its own, so the model can miss the growth of an oxide that ends a real window. The cycles ended sooner only where they repeated exactly, or were very slow to integrate. Any others are marked as still changing if their deposit varied by over 5% plus 0.005 atoms a nm² in the last 30, unless they swing. A swing's mean can depend on the time steps. Bare foreign adatoms that are under 1e-20 a site name no solid, unless the face also holds islands of them, or bare carbon chains.", "crowding": "A fragment's binding weakens as in DFT's layers of it, or of one with the same two or more atoms other than H, and steeply beyond the densest, which a small cell can make too sharp for a large ligand. Any other, and NH3, is raised by the layer's spreading pressure times its van der Waals footprint, and if it's volatile by at most its binding. Any attraction in DFT's layers is left out, unless single atoms gather into islands. A gas with a calculated vapour pressure counts as volatile above 1e-4 Pa, a sharp switch that can itself start or stop the growth. Only this cycle's own layers lend their curves, so another cycle on this face may crowd the same fragment differently. A molecule that may lie on top of the layer takes almost no room, so one that evaporates slowly can pile up past a layer. A metal complex's saddle is raised as its reactants are, and any other by the mean of its two sides. There are no hydrogen bonds between unlike species, so NH3 and H2O are hindered too much. In 5678 of our rev-vdW-DF2 calculations of a fragment or a saddle in a layer of another, made after this rule was chosen, the mean rise was 0.52 eV, and 0.80 eV by this rule, whose mean error was 0.50 eV (77% of the rises' mean size). 40% of those layers were of O, CO, Cl or F, and 75% on pure metals. A full layer can jam, since a step's products need their whole size in it, which can give a false lack of growth. Growth can be very sensitive to those sizes: making one residue 7% smaller cut one cycle's a hundredfold, and giving fragments that differ only in H their own sizes, in place of one, moved some onsets by over 200 K, in several functionals alike. The model also assumes that H crowds only H, that bare metal atoms crowd only each other, that a co-reactant's own O, N, halogen, Si, B, Al or Zn species crowd only each other (but for O beside a halide or oxide precursor), and that all the rest crowd each other. In DFT's layers those groups do crowd each other. The assumption stands in for a real layer's defects and for reactions on top of it, so the groups' amounts can add up to more than a real face holds. One further run has a single group. Where a layer was calculated in two cells, and its lone fragment binds more strongly in the wider one than in the narrower, that gain is left out, as is any smaller repulsion."}, "checks_against_measurements": ["This model missed our pass mark against published processes (70% of each outcome right, and temperatures within 50 K, better than guessing their median and 75% in order). So did an earlier version, whose cases guided its changes. It ran at its own doses, on flat faces, and is fitted to no case, but wasn't built blind to any. Growth counted, self-limited or not, at any temperature that the paper tried, unless one foreign solid stayed favoured. The figures are rev-vdW-DF2's. Its new cases are too few for a pass. Of 6 processes that grew the metal, it grew it in 3, but all of those are just old cases with one more dose. In 6 that grew an oxide or a nitride, it grew no metal, but nothing else either. For 7 precursors, its temperatures of decomposition were a mean 219 K from the published ones (42% of the absolute temperature; +162 K with its sign), or 120 K (23%; +40 K) if their carbon can become graphite, against 85 K for guessing their median. Many of the published ones are only upper bounds, and one is disputed. On the old cases, which are no test of the changes, it grew the metal in 19 of the 24 that did (RPBE in 4, and rev-vdW-DF2 in 2 if every adsorbate crowds every other), and wrongly in 3 of the 11 that didn't. It was off by 78 K (16%; +58 K) in 18 lowest reported temperatures of growth, against 47 K for guessing, and by 267 K (50%; +255 K) in 8 of decomposition, or 126 K (24%; +37 K) with graphite, against 86 K. Temperatures outside 50 to 650 °C count as those ends, and without graphite 9 of the 15 precursors didn't decompose below 650 °C. Most of the processes that grew the metal burn the ligands of Ru, Rh or Ir, and none confirms the model's growth from a chloride, or of a silicide or an aluminide.", "The model also missed our pass mark on published processes for Co, Cu, Ni, Pt, W and four nitrides, with no silicide or aluminide among them. They were listed beforehand, but the model was then changed after runs on closely related cycles, and a few weren't calculated. In rev-vdW-DF2 it grew the metal in 13 of 15 that did (7 if every adsorbate crowds every other, and 4 in RPBE), though two of those were only a Cu precursor's own decomposition. The count stayed at 13 until more of nitrogen's steps were added, which made it 14, but that came after these results had been seen, so the gain is no test. It grew the metal in just 2 of 12 more that had been set aside as poorer tests. It grew a conducting nitride in 2 of 10 that did, and only from 450 °C. Of 28 that gave an oxide, another nitride or nothing, it wrongly grew the conductor in 11 (4 with that crowding), and nothing in 14. With O₂ or O₃ as the only co-reactant, all 12 processes of Co, Cu, Ni and W really gave oxides, but it gave the metal in 7. It was off by a mean 122 K (23% of the absolute temperature; +89 K with its sign) in 11 lowest reported temperatures of growth, most of all on the nitrides, against 79 K for guessing their median. In 11 temperatures of decomposition, many only bounds and none on Cu or Ni, it was off by 264 K (51%; +264 K), or 135 K (26%; +84 K) with graphite, against 66 K. Those figures count as 650 °C the 2 that didn't grow below that, and the 7 that didn't decompose (1 with graphite).", "Against the tabulated enthalpies of 26 whole reactions of 12 precursors (halides, carbonyls and RuO₄), for each molecule of precursor, the mean absolute error was 1.57 eV (47% of the mean size) in rev-vdW-DF2, 1.59 (47%) in r²SCAN+rVV10, 1.94 (57%) in optB88-vdW and 1.76 (52%) in RPBE. Every one was too far uphill in every method, so the methods' spread doesn't show this error. VASP repeated three of them in all but RPBE, and was a further 0.05 to 0.36 eV uphill (2% to 13% of the error). In rev-vdW-DF2, 93 differences between them of over 0.3 eV (5.1 on average) were 15% off, and 95% had the right sign. So rev-vdW-DF2 missed our pass mark (0.5 eV and 15%). For 3 that burn two precursors' ligands, the mean absolute error was 5.53 eV (8.9% of the mean size) in rev-vdW-DF2, 4.46 (7.1%) in r²SCAN+rVV10, 5.67 (9.1%) in optB88-vdW and 4.88 (7.8%) in RPBE. So rev-vdW-DF2 missed our pass mark (the same).", "Against 15 barriers of small molecules on Ru, Rh, Ir and NiAl, derived from measurements (three are those of functionals that match molecular beams, one of them RPBE), the mean absolute error was 0.41 eV (46% of the mean size) in rev-vdW-DF2, 0.50 (55%) in r²SCAN+rVV10, 0.35 (39%) in optB88-vdW and 0.16 (18%) in RPBE. On average rev-vdW-DF2 put the 7 from the gas 0.56 eV (77%) too low, the 5 splittings on the surface 0.29 eV (31%) too low and the 3 recombinations 0.28 eV (22%) too high. In rev-vdW-DF2, 29 differences between them of over 0.2 eV (0.87 on average) were 58% off, and 86% had the right sign. So rev-vdW-DF2 missed our pass mark (0.2 eV and 25%, with differences under 50% off and 85% right in sign). RPBE met it. Trends between faces are barely tested. No measured case had a halogen, a precursor or a large ligand, or was on Mo or a silicide.", "Against 9 binding energies of H, O and small molecules on Ru, Rh and Ir, derived from measurements, the mean absolute error was 0.33 eV (29% of the mean size) in rev-vdW-DF2, 0.49 (43%) in r²SCAN+rVV10, 0.33 (29%) in optB88-vdW and 0.29 (25%) in RPBE. In rev-vdW-DF2, all of them were too strong. RPBE's error is mostly that of NH₃ and two alkanes, which it binds too weakly or not at all. In rev-vdW-DF2, 7 differences between them of over 0.2 eV (0.61 on average) were 25% off, and 100% had the right sign. So rev-vdW-DF2 missed our pass mark (0.2 eV and 25%, with differences under 50% off and 85% right in sign). Trends between faces are barely tested. No measured case had a halogen, a precursor or a large ligand, or was on Mo or a compound."], "this_network": {"fragments": 104, "steps": {"with a saddle": 186, "with no saddle on their lowest proposed path": 1, "with an estimated top": 2}, "layers": 19}, "how_steps_are_given": "Each functional's list is the reaction energy and the barrier (electronic, in eV), and log10 of the rate constant per second at 200, 300 and 400 °C. All are for the bare face, and count from reactants that lie apart, so crowding changes them. A rate is the constant times each reactant's coverage, and a landing's is for one site at its dose's pressure. The bonds and the prefactor are rev-vdW-DF2's, and the prefactor goes with the electronic barrier at 300 °C. The lists of fastest steps rank only scissions, chosen transfers and desorption, and not additions or most other reverse steps, which may be faster.", "cycle": {"simulation": "rev-vdW-DF2's at 275 °C", "outcome": "growth; the deposit rises steeply with a longer dose of Cu(P(CH3)3)(acac), to several layers", "its last cycle's balance for each Cu atom, to two figures, without traces but with side reactions, which an endless supply of gas can make huge": "1.1 Cu(P(CH3)3)(acac)(g) + 15 O2(g) + 21 NH3(g) → Cu(s) + 0.11 Cu(acac)2(g) + 1.1 P(CH3)3(g) + 0.88 CH2CO(g) + 1.5 CO2(g) + 7.2 NHNH(g) + 0.098 HCN(g) + 1.1 CO(g) + 3.4 N2(g) + 27 H2O(g)", "route": "One closed route along that cycle's net flows, for one unit of Cu. Others run beside it, so its net reaction needn't be the balance. On balance this route takes up no NH3.", "net": {"reaction": "Cu(P(CH3)3)(acac)(g) + 15/4 O2(g) → Cu(s) + P(CH3)3(g) + CH2CO(g) + 3 CO2(g) + 5/2 H2O(g)", "electronic energy, and free energy at 200, 300 and 400 °C with each gas at 1 bar, in eV": {"rev-vdW-DF2": [-14.04, -15.93, -16.31, -16.68], "r²SCAN+rVV10": [-13.77, -15.66, -16.04, -16.41], "optB88-vdW": [-13.98, -15.87, -16.24, -16.62], "RPBE": [-14.09, -15.98, -16.36, -16.73]}, "agreement": "The functionals agree on the sign at 300 °C, where they differ by up to 0.32 eV, or 2% of its mean size.", "by_other_methods": {"about": "Enthalpy at 298 K, partly from measurement. The gases and the solid's free atoms are in each method, in Gaussians, with rev-vdW-DF2's vibrations. The atoms condense by their elements' measured enthalpies of sublimation (CRC Handbook, 2000), and a compound forms from its elements in rev-vdW-DF2. It has no spin–orbit coupling, whose lowering of a heavy atom would put deposition further downhill. No rate or simulation uses it. Against the tabulated enthalpies of 12 reductions of gaseous halides and oxides by H₂, the mean absolute error was 0.46 eV (20% of the mean size) in ωB97M-V, 0.55 (23%) in ωB97M(2) and 0.35 (15%) in CCSD(T). So ωB97M-V missed our pass mark (0.5 eV and 15%). On the 26 reactions by which the slabs' methods were checked, the mean absolute error was 0.72 eV (21% of the mean size) in ωB97M-V, 0.85 (25%) in ωB97M(2) and 0.32 (9.4%) in CCSD(T). On the 3 that burn ligands, the mean absolute error was 1.68 eV (2.7% of the mean size) in ωB97M-V, 1.68 (2.7%) in ωB97M(2) and 0.32 (2.1%) in CCSD(T) (on the 1 that gave a value). No scored case had Rh or Ir.", "enthalpy_at_25_°C_eV": {"CCSD(T)": -14.91, "ωB97M-V": -14.85, "ωB97M(2)": -14.57}}}, "doses": [{"dose": "Cu(P(CH3)3)(acac)", "sum": "Cu(P(CH3)3)(acac)(g) + 1/2 NH* → Cu(s) + P(CH3)3(g) + CH2CO(g) + CH2CC* + 1/2 NH3(g) + H2O(g)", "steps": [{"step": "Cu(P(CH3)3)(acac)(g) → Cu(P(CH3)3)(acac)*", "rev-vdW-DF2": [-1.8, 0.0, 3.7, 3.7, 3.6], "r²SCAN+rVV10": [-2.34, 0.0, 3.7, 3.7, 3.6], "optB88-vdW": [-2.01, 0.0, 3.7, 3.7, 3.6], "RPBE": [0.26, 0.26, -4.7, -4.1, -3.6]}, {"step": "Cu(P(CH3)3)(acac)* → Cu(P(CH3)3)* + acac*", "rev-vdW-DF2": [0.33, 0.37, 9.1, 9.7, 10.2], "r²SCAN+rVV10": [0.28, 0.33, 9.5, 10.1, 10.5], "optB88-vdW": [0.36, 0.37, 9.0, 9.7, 10.2], "RPBE": [0.06, 0.37, 9.0, 9.7, 10.2], "bonds_at_the_saddle": "Cu–O 2.34 Å", "log10_prefactor": 13.0}, {"step": "Cu(P(CH3)3)* → Cu* + P(CH3)3*", "rev-vdW-DF2": [0.17, 0.7, 5.1, 6.4, 7.3], "r²SCAN+rVV10": [0.14, 0.63, 5.8, 6.9, 7.7], "optB88-vdW": [0.17, 0.71, 5.0, 6.3, 7.2], "RPBE": [0.54, 1.05, 1.4, 3.3, 4.6], "bonds_at_the_saddle": "Cu–P 2.43 Å", "log10_prefactor": 12.5}, {"step": "P(CH3)3* → P(CH3)3(g)", "rev-vdW-DF2": [1.46, 1.46, 1.7, 4.2, 6.0], "r²SCAN+rVV10": [1.77, 1.77, -1.5, 1.5, 3.7], "optB88-vdW": [1.51, 1.51, 1.2, 3.8, 5.6], "RPBE": [0.48, 0.48, 12.2, 12.8, 13.1], "log10_prefactor": 17.1}, {"step": "Cu* → Cu(s)", "reaction_energy_eV": {"rev-vdW-DF2": -0.81, "r²SCAN+rVV10": -0.97, "optB88-vdW": -0.76, "RPBE": -0.7}}, {"step": "CH3C(O)CHC(CH2)O* → CH3C(CH)O* + CH2CO*", "rev-vdW-DF2": [1.32, 1.32, 0.9, 3.3, 5.0], "r²SCAN+rVV10": [1.51, 1.53, -1.4, 1.4, 3.3], "optB88-vdW": [1.31, 1.31, 1.2, 3.5, 5.2], "RPBE": [0.72, 0.98, 4.5, 6.2, 7.5], "bonds_at_the_saddle": "C–C 2.54 Å", "log10_prefactor": 14.9}, {"step": "CH3C(CH)O* → CH3C(C)O* + H*", "rev-vdW-DF2": [0.83, 1.45, -0.7, 1.8, 3.5], "r²SCAN+rVV10": [0.8, 1.48, -1.0, 1.5, 3.3], "optB88-vdW": [0.87, 1.5, -1.2, 1.3, 3.1], "RPBE": [0.86, 1.53, -1.5, 1.1, 2.9], "bonds_at_the_saddle": "C–H 1.86 Å", "log10_prefactor": 14.5}, {"step": "CH3C(C)O* → CH3CC* + O*", "rev-vdW-DF2": [0.29, 1.14, 0.8, 2.9, 4.3], "r²SCAN+rVV10": [0.09, 1.06, 1.7, 3.6, 5.0], "optB88-vdW": [0.25, 1.13, 1.0, 3.0, 4.5], "RPBE": [0.43, 1.39, -1.8, 0.7, 2.5], "bonds_at_the_saddle": "C–O 1.89 Å", "log10_prefactor": 12.9}, {"step": "CH2CO* → CH2CO(g)", "rev-vdW-DF2": [0.39, 0.39, 12.1, 12.6, 13.0], "r²SCAN+rVV10": [0.55, 0.55, 10.4, 11.2, 11.8], "optB88-vdW": [0.42, 0.42, 11.7, 12.3, 12.7], "RPBE": [-0.16, 0.0, 13.0, 13.1, 13.1], "log10_prefactor": 16.0}, {"step": "acac* + O* → CH3C(O)CHC(CH2)O* + OH*", "rev-vdW-DF2": [-0.13, 0.46, 8.0, 8.6, 9.1], "r²SCAN+rVV10": [-0.33, 0.42, 8.5, 9.0, 9.4], "optB88-vdW": [-0.01, 0.51, 7.5, 8.2, 8.7], "RPBE": [0.37, 0.72, 5.2, 6.3, 7.1], "bonds_at_the_saddle": "C–H 1.44 Å, H–O 1.20 Å", "log10_prefactor": 12.7}, {"step": "CH3CC* + O* → CH2CC* + OH*", "rev-vdW-DF2": [0.11, 0.53, 7.7, 8.5, 9.0], "r²SCAN+rVV10": [-0.05, 0.58, 7.2, 8.0, 8.6], "optB88-vdW": [0.18, 0.57, 7.3, 8.1, 8.7], "RPBE": [0.39, 0.64, 6.6, 7.5, 8.2], "bonds_at_the_saddle": "C–H 1.46 Å, H–O 1.18 Å", "log10_prefactor": 13.1}, {"step": "2 OH* → H2O* + O*", "rev-vdW-DF2": [0.55, 0.55, 8.4, 9.3, 9.9], "r²SCAN+rVV10": [0.78, 0.78, 5.9, 7.5, 8.5], "optB88-vdW": [0.56, 0.56, 8.3, 9.3, 9.8], "RPBE": [0.26, 0.34, 10.2, 10.7, 11.0], "bonds_at_the_saddle": "O–H 1.38 Å, H–O 1.11 Å", "log10_prefactor": 14.2}, {"step": "H2O* → H2O(g)", "rev-vdW-DF2": [0.31, 0.31, 11.7, 12.1, 12.3], "r²SCAN+rVV10": [0.44, 0.44, 10.2, 10.8, 11.3], "optB88-vdW": [0.32, 0.32, 11.5, 11.9, 12.2], "RPBE": [-0.04, 0.0, 13.0, 13.1, 13.1], "log10_prefactor": 14.8}, {"step": "NH* + H* → NH2*", "rev-vdW-DF2": [-0.41, 1.02, 2.9, 4.8, 6.1], "r²SCAN+rVV10": [-0.29, 1.12, 1.8, 3.8, 5.3], "optB88-vdW": [-0.45, 1.05, 2.6, 4.5, 5.9], "RPBE": [-0.52, 1.05, 2.6, 4.5, 5.9], "bonds_at_the_saddle": "N–H 1.62 Å", "log10_prefactor": 13.7}, {"step": "2 NH2* → NH3* + NH*", "times": "1/2", "rev-vdW-DF2": [-0.13, 0.62, 7.8, 8.7, 9.4], "r²SCAN+rVV10": [-0.07, 0.71, 6.9, 8.0, 8.7], "optB88-vdW": [-0.12, 0.64, 7.6, 8.5, 9.2], "RPBE": [-0.19, 0.61, 7.9, 8.8, 9.5], "bonds_at_the_saddle": "N–H 1.21 Å, N–H 1.40 Å", "log10_prefactor": 14.2}, {"step": "NH3* → NH3(g)", "times": "1/2", "rev-vdW-DF2": [0.68, 0.68, 8.7, 9.7, 10.4], "r²SCAN+rVV10": [0.82, 0.82, 7.1, 8.4, 9.3], "optB88-vdW": [0.68, 0.68, 8.6, 9.6, 10.3], "RPBE": [0.22, 0.22, 13.0, 13.1, 13.1], "log10_prefactor": 15.6}]}, {"dose": "O2", "sum": "CH2CC* + 15/4 O2(g) → 3 CO2(g) + H2O(g) + 1/2 O*", "steps": [{"step": "O2(g) → O2*", "times": "15/4", "rev-vdW-DF2": [-0.99, 0.0, 5.2, 5.1, 5.1], "r²SCAN+rVV10": [-1.16, 0.0, 5.2, 5.1, 5.1], "optB88-vdW": [-1.06, 0.0, 5.2, 5.1, 5.1], "RPBE": [-0.18, 0.0, 3.2, 3.0, 2.9]}, {"step": "O2* → 2 O*", "times": "15/4", "rev-vdW-DF2": [-2.51, 0.09, 12.3, 12.4, 12.5], "r²SCAN+rVV10": [-2.81, 0.12, 12.0, 12.2, 12.4], "optB88-vdW": [-2.51, 0.08, 12.4, 12.6, 12.6], "RPBE": [-2.35, 0.13, 11.9, 12.1, 12.3], "bonds_at_the_saddle": "O–O 1.74 Å", "log10_prefactor": 13.3}, {"step": "CH2CC* + O* → CCCH2O*", "rev-vdW-DF2": [-0.21, 0.59, 7.1, 8.2, 9.0], "r²SCAN+rVV10": [-0.05, 0.86, 4.2, 5.8, 7.0], "optB88-vdW": [-0.23, 0.53, 7.7, 8.7, 9.4], "RPBE": [-0.28, 0.51, 7.9, 8.9, 9.5], "bonds_at_the_saddle": "C–O 2.12 Å", "log10_prefactor": 13.4}, {"step": "CCCH2O* + O* → CCCHO* + OH*", "rev-vdW-DF2": [-0.34, 0.77, 5.9, 7.1, 7.9], "r²SCAN+rVV10": [-0.25, 0.92, 4.3, 5.8, 6.9], "optB88-vdW": [-0.33, 0.81, 5.4, 6.7, 7.6], "RPBE": [-0.46, 0.81, 5.5, 6.8, 7.7], "bonds_at_the_saddle": "C–H 1.33 Å, H–O 1.32 Å", "log10_prefactor": 13.9}, {"step": "CCCHO* + O* → CCCO* + OH*", "rev-vdW-DF2": [-0.31, 0.82, 5.5, 6.8, 7.8], "r²SCAN+rVV10": [-0.13, 1.07, 2.9, 4.7, 5.9], "optB88-vdW": [-0.29, 0.85, 5.3, 6.6, 7.6], "RPBE": [-0.67, 0.6, 7.9, 8.8, 9.4], "bonds_at_the_saddle": "C–H 1.35 Å, H–O 1.27 Å", "log10_prefactor": 14.1}, {"step": "CCCO* → C2* + CO*", "rev-vdW-DF2": [0.08, 1.01, 2.4, 4.1, 5.4], "r²SCAN+rVV10": [-0.35, 0.74, 5.2, 6.5, 7.4], "optB88-vdW": [0.14, 1.06, 1.8, 3.7, 5.0], "RPBE": [0.49, 1.39, -1.6, 0.8, 2.6], "bonds_at_the_saddle": "C–C 1.80 Å", "log10_prefactor": 13.0}, {"step": "2 OH* → H2O* + O*", "values": "as above"}, {"step": "C2* + O* → CCO*", "rev-vdW-DF2": [-1.55, 1.54, -3.0, -0.2, 1.8], "r²SCAN+rVV10": [-1.17, 1.84, -6.2, -2.8, -0.4], "optB88-vdW": [-1.55, 1.54, -3.0, -0.2, 1.8], "RPBE": [-2.01, 1.5, -2.5, 0.2, 2.2], "bonds_at_the_saddle": "C–O 1.82 Å", "log10_prefactor": 13.4}, {"step": "CCO* + O* → CC(O)O*", "rev-vdW-DF2": [0.86, 1.18, 0.2, 2.4, 3.9], "r²SCAN+rVV10": [1.08, 1.3, -1.1, 1.3, 3.0], "optB88-vdW": [0.9, 1.21, -0.1, 2.1, 3.6], "RPBE": [0.78, 1.28, -0.9, 1.5, 3.1], "bonds_at_the_saddle": "C–O 1.79 Å", "log10_prefactor": 12.8}, {"step": "CC(O)O* → CO2* + C*", "rev-vdW-DF2": [0.43, 0.76, 5.6, 7.0, 8.0], "r²SCAN+rVV10": [0.47, 0.78, 5.4, 6.9, 7.9], "optB88-vdW": [0.41, 0.75, 5.7, 7.1, 8.1], "RPBE": [0.1, 0.69, 6.3, 7.6, 8.5], "bonds_at_the_saddle": "C–C 2.13 Å", "log10_prefactor": 13.7}, {"step": "H2O* → H2O(g)", "values": "as above"}, {"step": "C* + O* → CO*", "rev-vdW-DF2": [-2.74, 0.99, 3.0, 4.8, 6.1], "r²SCAN+rVV10": [-2.49, 1.15, 1.2, 3.3, 4.8], "optB88-vdW": [-2.74, 0.99, 3.0, 4.8, 6.1], "RPBE": [-3.07, 0.97, 3.2, 5.0, 6.2], "bonds_at_the_saddle": "C–O 2.02 Å", "log10_prefactor": 13.5}, {"step": "CO* + O* → CO2*", "times": "2", "rev-vdW-DF2": [-0.66, 0.68, 6.0, 7.2, 8.1], "r²SCAN+rVV10": [-0.32, 0.81, 4.6, 6.1, 7.1], "optB88-vdW": [-0.69, 0.65, 6.3, 7.5, 8.3], "RPBE": [-1.24, 0.62, 6.6, 7.7, 8.6], "bonds_at_the_saddle": "C–O 1.73 Å", "log10_prefactor": 13.2}, {"step": "CO2* → CO2(g)", "times": "3", "rev-vdW-DF2": [0.14, 0.14, 12.6, 12.7, 12.8], "r²SCAN+rVV10": [0.21, 0.21, 11.9, 12.1, 12.2], "optB88-vdW": [0.19, 0.19, 12.1, 12.3, 12.4], "RPBE": [-0.08, 0.0, 13.0, 13.1, 13.1], "log10_prefactor": 14.0}]}, {"dose": "NH3", "sum": "1/2 NH3(g) + 1/2 O* → 1/2 H2O(g) + 1/2 NH*", "steps": [{"step": "NH3(g) → NH3*", "times": "1/2", "rev-vdW-DF2": [-0.68, 0.0, 5.3, 5.2, 5.2], "r²SCAN+rVV10": [-0.82, 0.0, 5.3, 5.2, 5.2], "optB88-vdW": [-0.68, 0.0, 5.3, 5.2, 5.2], "RPBE": [-0.22, 0.0, 4.7, 4.6, 4.5]}, {"step": "NH3* + O* → NH2* + OH*", "times": "1/2", "rev-vdW-DF2": [-0.02, 0.52, 8.2, 9.1, 9.7], "r²SCAN+rVV10": [-0.14, 0.48, 8.6, 9.3, 9.9], "optB88-vdW": [-0.01, 0.5, 8.4, 9.2, 9.8], "RPBE": [0.13, 0.55, 7.8, 8.7, 9.4], "bonds_at_the_saddle": "N–H 2.49 Å, H–O 0.98 Å", "log10_prefactor": 13.6}, {"step": "NH2* + O* → NH* + OH*", "times": "1/2", "rev-vdW-DF2": [-0.15, 0.73, 6.7, 7.8, 8.5], "r²SCAN+rVV10": [-0.21, 0.75, 6.5, 7.6, 8.4], "optB88-vdW": [-0.13, 0.78, 6.1, 7.3, 8.2], "RPBE": [-0.05, 0.82, 5.8, 7.0, 7.9], "bonds_at_the_saddle": "N–H 1.33 Å, H–O 1.22 Å", "log10_prefactor": 14.2}, {"step": "2 OH* → H2O* + O*", "times": "1/2", "values": "as above"}, {"step": "H2O* → H2O(g)", "times": "1/2", "values": "as above"}]}]}, "competing_reactions": {"fastest_steps_of_each_reactant_and_ligand": {"Cu(P(CH3)3)(acac)*": [{"step": "Cu(P(CH3)3)(acac)* → Cu(P(CH3)3)* + acac*", "values": "as above"}, {"step": "Cu(P(CH3)3)(acac)* + O* → Cu(CH3C(O)CHC(CH2)O)(P(CH3)3)* + OH*", "rev-vdW-DF2": [-0.23, 0.44, 8.8, 9.3, 9.7], "r²SCAN+rVV10": [-0.44, 0.42, 8.9, 9.5, 9.9], "optB88-vdW": [-0.15, 0.49, 8.2, 8.9, 9.4], "RPBE": [0.11, 0.65, 6.5, 7.4, 8.1], "bonds_at_the_saddle": "C–H 1.42 Å, H–O 1.20 Å", "log10_prefactor": 13.2}, {"step": "Cu(P(CH3)3)(acac)* → Cu(acac)* + P(CH3)3*", "rev-vdW-DF2": [-0.07, 0.37, 8.0, 8.7, 9.2], "r²SCAN+rVV10": [-0.1, 0.32, 8.6, 9.2, 9.6], "optB88-vdW": [0.0, 0.39, 7.8, 8.6, 9.1], "RPBE": [-0.36, 0.61, 5.4, 6.6, 7.4], "bonds_at_the_saddle": "Cu–P 2.53 Å", "log10_prefactor": 12.0}, {"step": "Cu(P(CH3)3)(acac)* → Cu(P(CH3)3)(acac)(g)", "rev-vdW-DF2": [1.8, 1.8, -0.5, 2.7, 4.9], "r²SCAN+rVV10": [2.34, 2.34, -6.2, -2.0, 1.0], "optB88-vdW": [2.01, 2.01, -2.7, 0.9, 3.4], "RPBE": [-0.26, 0.0, 13.0, 13.1, 13.1], "log10_prefactor": 18.6}], "O2*": [{"step": "O2* → 2 O*", "values": "as above"}, {"step": "O2* → O2(g)", "rev-vdW-DF2": [0.99, 0.99, 6.3, 8.0, 9.2], "r²SCAN+rVV10": [1.16, 1.16, 4.5, 6.6, 8.0], "optB88-vdW": [1.06, 1.06, 5.6, 7.4, 8.7], "RPBE": [0.18, 0.18, 13.0, 13.1, 13.1], "log10_prefactor": 16.8}], "NH3*": [{"step": "NH3* → NH3(g)", "values": "as above"}, {"step": "NH3* + N* → NH2* + NH*", "rev-vdW-DF2": [-0.7, 0.43, 8.9, 9.4, 9.7], "r²SCAN+rVV10": [-0.82, 0.46, 8.5, 9.1, 9.5], "optB88-vdW": [-0.7, 0.44, 8.8, 9.3, 9.7], "RPBE": [-0.56, 0.49, 8.2, 8.8, 9.3], "bonds_at_the_saddle": "N–H 1.20 Å, N–H 1.45 Å", "log10_prefactor": 13.2}, {"step": "NH3* + O* → NH2* + OH*", "values": "as above"}, {"step": "NH3* → NH2* + H*", "rev-vdW-DF2": [0.54, 1.65, -2.7, -0.1, 1.8], "r²SCAN+rVV10": [0.36, 1.64, -2.7, 0.0, 1.9], "optB88-vdW": [0.57, 1.69, -3.2, -0.4, 1.5], "RPBE": [0.71, 1.77, -4.1, -1.2, 0.9], "bonds_at_the_saddle": "N–H 1.67 Å", "log10_prefactor": 14.4}], "acac*": [{"step": "acac* + O* → CH3C(O)CHC(CH2)O* + OH*", "values": "as above"}, {"step": "acac* + NH3* → Hacac* + NH2*", "rev-vdW-DF2": [0.45, 0.81, 4.6, 5.8, 6.7], "r²SCAN+rVV10": [0.64, 0.97, 2.9, 4.5, 5.6], "optB88-vdW": [0.48, 0.82, 4.5, 5.7, 6.6], "RPBE": [0.3, 0.74, 5.4, 6.5, 7.3], "bonds_at_the_saddle": "N–H 1.46 Å, O–H 1.12 Å", "log10_prefactor": 13.0}, {"step": "acac* → CH3C(O)CHC(CH2)O* + H*", "rev-vdW-DF2": [0.44, 1.16, 1.4, 3.2, 4.5], "r²SCAN+rVV10": [0.18, 1.05, 2.5, 4.1, 5.3], "optB88-vdW": [0.57, 1.29, -0.1, 2.0, 3.5], "RPBE": [0.95, 1.57, -3.0, -0.4, 1.4], "bonds_at_the_saddle": "C–H 1.68 Å", "log10_prefactor": 13.4}], "P(CH3)3*": [{"step": "P(CH3)3* → P(CH3)3(g)", "values": "as above"}, {"step": "P(CH3)3* → P(CH3)2* + CH3*", "rev-vdW-DF2": [0.85, 1.66, -4.4, -1.4, 0.7], "r²SCAN+rVV10": [0.63, 1.66, -4.4, -1.4, 0.8], "optB88-vdW": [0.95, 1.71, -4.9, -1.8, 0.4], "RPBE": [1.01, 1.84, -6.2, -2.9, -0.5], "bonds_at_the_saddle": "C–P 2.58 Å", "log10_prefactor": 13.3}]}, "the_precursor_alone": {"about": "One dose and purge of the precursor on the clean face at 400 °C, in rev-vdW-DF2's simulation.", "gases_given_off_less_taken_up_per_nm2": {"Cu(P(CH3)3)(acac)(g)": -88, "P(CH3)3(g)": 88, "Cu(acac)2(g)": 38, "CH2CO(g)": 6.7, "Hacac(g)": 5.1, "H2O(g)": 2.6, "CH3CCH(g)": 2.4}, "left_on_each_nm2": {"CH3C(C)O*": 2.9, "CH2CC*": 1.2, "O*": 1.1, "CH3CC*": 0.084, "CH3C(CH)O*": 0.054}, "one_of_its_routes": "Cu(P(CH3)3)(acac)(g) → 1/2 Cu(s) + 1/2 Cu(acac)2(g) + P(CH3)3(g)", "steps": [{"step": "Cu(P(CH3)3)(acac)(g) → Cu(P(CH3)3)(acac)*", "values": "as above"}, {"step": "Cu(P(CH3)3)(acac)* → Cu(acac)* + P(CH3)3*", "values": "as above"}, {"step": "Cu(acac)* → Cu* + acac*", "times": "1/2", "rev-vdW-DF2": [0.57, 0.67, 5.7, 7.0, 7.8], "r²SCAN+rVV10": [0.52, 0.65, 5.9, 7.1, 7.9], "optB88-vdW": [0.53, 0.62, 6.3, 7.4, 8.2], "RPBE": [0.96, 1.08, 1.3, 3.3, 4.7], "bonds_at_the_saddle": "Cu–O 2.54 Å", "log10_prefactor": 12.8}, {"step": "Cu(acac)* + acac* → Cu(acac)2*", "times": "1/2", "rev-vdW-DF2": [0.04, 0.14, 10.9, 11.1, 11.3], "r²SCAN+rVV10": [0.05, 0.14, 10.8, 11.1, 11.3], "optB88-vdW": [-0.02, 0.09, 11.4, 11.6, 11.7], "RPBE": [0.54, 0.54, 7.2, 8.2, 9.0], "bonds_at_the_saddle": "Cu–O 2.41 Å", "log10_prefactor": 12.4}, {"step": "Cu(acac)2* → Cu(acac)2(g)", "times": "1/2", "rev-vdW-DF2": [1.55, 1.55, 1.6, 4.4, 6.4], "r²SCAN+rVV10": [2.0, 2.0, -3.2, 0.4, 2.9], "optB88-vdW": [1.8, 1.8, -1.0, 2.2, 4.5], "RPBE": [-0.94, 0.0, 13.0, 13.1, 13.1], "log10_prefactor": 18.0}, {"step": "P(CH3)3* → P(CH3)3(g)", "values": "as above"}, {"step": "Cu* → Cu(s)", "times": "1/2", "values": "as above"}]}, "by_thermodynamics": {"about": "Each reactant's most favourable overall reaction by itself or with the film, whatever its rate, among the calculated solids and this network's gases, by rev-vdW-DF2's free energy at 300 °C.", "Cu(P(CH3)3)(acac)": {"reaction": "2 Cu(s) + Cu(P(CH3)3)(acac)(g) → Cu3P(s) + 3 C(s) + CO2(g) + 4 CH4(g)", "electronic energy, and free energy at 200, 300 and 400 °C with each gas at 1 bar, in eV": {"rev-vdW-DF2": [-2.34, -4.97, -5.47, -5.94], "r²SCAN+rVV10": [-2.42, -5.05, -5.55, -6.03], "optB88-vdW": [-2.23, -4.86, -5.36, -5.83], "RPBE": [-2.19, -4.82, -5.31, -5.79]}, "agreement": "The functionals agree on the sign at 300 °C, where they differ by up to 0.24 eV, or 4% of its mean size."}, "O2": {"reaction": "4 Cu(s) + O2(g) → 2 Cu2O(s)", "electronic energy, and free energy at 200, 300 and 400 °C with each gas at 1 bar, in eV": {"rev-vdW-DF2": [-2.82, -2.08, -1.93, -1.79], "r²SCAN+rVV10": [-2.95, -2.21, -2.06, -1.92], "optB88-vdW": [-3.21, -2.47, -2.33, -2.18], "RPBE": [-1.99, -1.24, -1.1, -0.95]}, "agreement": "The functionals agree on the sign at 300 °C, where they differ by up to 1.23 eV, or 66% of its mean size."}, "NH3": {"reaction": "NH3(g) → 3/2 H2(g) + 1/2 N2(g)", "electronic energy, and free energy at 200, 300 and 400 °C with each gas at 1 bar, in eV": {"rev-vdW-DF2": [0.84, -0.01, -0.12, -0.24], "r²SCAN+rVV10": [0.99, 0.14, 0.03, -0.09], "optB88-vdW": [0.77, -0.08, -0.19, -0.31], "RPBE": [0.8, -0.05, -0.16, -0.28]}, "agreement": "The functionals disagree on the sign at 300 °C, where they differ by up to 0.22 eV, or 176% of its mean size."}}, "decomposition_in_the_gas": {"method": "Single points in Gaussian bases in our DFT code, on PBE0-D3(BJ) structures, for the single steps that a search with the learned potential OrbMol-v2 found likeliest. Saddles have transition-state theory's rates, and bonds that break without one a ceiling, from rejoining at every collision. The rates are for 10 Pa of the vapour in 100 Pa of N2, and are forward ones alone, so less is lost where the products rejoin. Surfaces, chains and routes of several steps aren't counted, and can be far faster. Against 5 measured rates of silanes' and aluminium alkyls' eliminations at high pressure, the rates were off by a mean factor of 18.1 in ωB97M-V, 19.8 in PBE0-D3(BJ) and 86.0 in r²SCAN-D4. As free-energy barriers, in ωB97M-V, 8 differences between them of over 0.2 eV (0.68 on average) were 29% off, and 100% had the right sign. So ωB97M-V missed our pass mark (tenfold, with differences under 50% off and 85% right in sign). No transition metal's rate was checked, nor the slowing at low pressure. These rates aren't in the simulation.", "Cu(P(CH3)3)(acac)": {"fastest_at_400_°C": "Cu(P(CH3)3)(acac) → Cu(acac) + P(CH3)3", "log10 of a ceiling on the calculated channels' forward rate per second at 200, 300 and 400 °C": {"ωB97M-V": [-0.7, 2.6, 4.8], "PBE0-D3(BJ)": [-2.0, 1.4, 3.9], "r²SCAN-D4": [-4.5, -0.6, 2.1], "ωB97M(2)": [-3.0, 0.6, 3.1], "CCSD(T)": [-1.6, 1.8, 4.1]}}, "O2": {"fastest_at_400_°C": "O2 → 2 O", "log10 of a ceiling on the calculated channels' forward rate per second at 200, 300 and 400 °C": {"ωB97M-V": [-48.3, -38.7, -32.0], "PBE0-D3(BJ)": [-49.1, -39.4, -32.5], "r²SCAN-D4": [-51.4, -41.2, -34.1], "ωB97M(2)": [-47.9, -38.4, -31.7], "CCSD(T)": [-45.8, -36.6, -30.2]}}, "NH3": {"fastest_at_400_°C": "NH3 → NH2 + H", "log10 of a ceiling on the calculated channels' forward rate per second at 200, 300 and 400 °C": {"ωB97M-V": [-38.2, -29.6, -23.6], "PBE0-D3(BJ)": [-36.8, -28.6, -22.7], "r²SCAN-D4": [-36.3, -28.1, -22.3], "ωB97M(2)": [-38.4, -29.8, -23.8], "CCSD(T)": [-37.9, -29.4, -23.5]}}}}, "simulated_growth": {"about": "Simulated every 25 °C. Growth is the metal's atoms a nm² in the last cycle, and counts from 0.15. It's unlimited, as in chemical vapour deposition, if it's over 30 or if a dose of the precursor by itself still deposits over a quarter as much after 200 to 1,900 s of it, on the shared steps, which lack any traps or routes that this cycle's add. That deposit may then still be changing, by tenfold or more. What one reactant deposits otherwise is named at about that share, and etching is a net loss of the metal. Such rates assume an endless supply of gas. Self-limited growth needn't be saturated, since the cycle may clear the residues that stop a reactant by itself. A window is where growth is self-limited, the metal's share of the deposit is within 9 at.% of the film's, the precursor doesn't go on depositing with its residues, and no foreign solid is named. One is named only if it's favoured at the end of every dose (in unlimited growth, of the precursor's), among the elements and the incomplete set of compounds, nearly all binary, that were calculated. The face also has to hold over one atom a nm² of each of its foreign elements, even if only in whole ligands, so a solid may be favoured within a window too. Of several, the one that gains most for each of its atoms is named, though another may be more stable. Wherever growth passed those tests as self-limited, up to five cycles were also run with the precursor's dose 100 times as long, and likewise with that of any co-reactant with Al or Zn. The precursor's part of a deposit is its metal, and that co-reactant's is all the rest. Unless that part was then under 4.5 atoms a nm², or under 7.5 times the usual growth, whole runs followed with the dose 10 and 100 times as long, and one that swings gives its mean. A rise from one length to the next is steep if each usual dose's length adds over 0.15 atoms a nm², and over a quarter of the usual growth. Growth doesn't count as self-limited where that part passes 45 atoms a nm² (80 for the precursor on a metal, with a co-reactant of Si or B, or with one of Al or Zn where the precursor alone deposits under 0.15) with or after a steep rise, even if it then levels off. Where the hundredfold dose gave under 45, but over 13.5 and over 22.5 times the usual growth, a dose 1,000 times as long was run too, which counts only if its own rise is steep. All those runs start from the clean face, which a longer dose can poison sooner, so a rise can be missed. The amounts are given up to 400 °C, and not for the further runs. All four functionals put every checked deposition from a halide, a carbonyl or RuO4 too far uphill, by about half of its enthalpy's mean size, so a lack of growth, or etching, may be false even where they agree.", "doubt": "At 250 to 275 °C in rev-vdW-DF2; 275 °C in optB88-vdW the deposit rises in step with the precursor's dose, though the precursor alone deposits almost nothing. That run has only the shared steps, and may crowd the precursor's own O, N or Si differently, so either result may be false. The precursor's carbon has no sink in the model's main runs, so any that stays shuts the face, and limits the growth by assumption. A lack of deposition by the precursor alone, or a window's upper end, is therefore no sign that it's stable. In the other limit, if its carbon can also become graphite with no barrier, which may be too easy, the precursor alone first goes on depositing at 50 °C in rev-vdW-DF2. Only bare C atoms and chains become graphite, so any other fragments can jam the face, and delay that by over 100 K. Near or below the simulated amounts of CN*, NH* and O*, DFT's layers rebuild the face or react, so their saturation is unsure, and a real face may go on reacting.", "rev-vdW-DF2": {"°C": [100, 150, 200, 250, 300, 350, 400], "Cu in a cycle": [29000, 77000, 37000, 0.19, 28, 610, 2300], "Cu from the precursor alone, with no sink for its carbon": [19000, 2100, 0.0054, 0, 0.014, 0.017, 0], "Cu from the precursor alone, if its residues can form solids, and its carbon graphite, with no barrier": [19000, 2100, 0.0055, 0, 0.014, 0.017, 0], "atoms a nm² in a cycle with longer doses of Cu(P(CH3)3)(acac)": {"250 °C, where a longer dose's amounts are still changing": {"times as long": [1, 10, 100], "Cu": [0.19, 0.29, 7500]}, "275 °C": {"times as long": [1, 10, 100], "Cu": [0.35, 710, 6500]}, "300 °C": {"times as long": [1, 10, 100], "Cu": [28, 1400, 11000]}}, "still_changing_in_the_last_cycle": "200 to 250 and 550 to 600 °C", "earlier_cycles_that_did_grow_where_the_last_doesn't,_if_ten_or_more": {"50 °C": 16, "225 °C": 86}, "C left in broken ligands by its first dose": [0.78, 3.4, 10, 17, 17, 14, 13], "at_50_°C_where_the_cycles_give_no_growth": {"left_on_each_nm2": {"NH*": 5.8, "CH3C(O)O*": 2.9, "O*": 2.0, "CuO(acac)*": 1.1}, "most_limiting_step": "Cu(P(CH3)3)(acac)* + O* → Cu(CH3C(O)CHC(CH2)O)(P(CH3)3)* + OH*, in the dose and purge of Cu(P(CH3)3)(acac). Its barrier on the bare face is 0.44 eV. Made ten times faster both ways, it raises the growth a few cycles later from 0.0058 to 0.038, the most of 34 tried that pile up no residue. Over the last 20 of 200 more cycles the mean growth is 0.036 with that haste, and 0.0055 without."}}, "r²SCAN+rVV10": {"outcomes": {"50 to 75 °C": "no growth of Cu, with solid C favoured", "100 to 650 °C": "unlimited growth, with solid C favoured"}, "°C": [100, 150, 200, 250, 300, 350, 400], "Cu in a cycle": [6200, 54000, 43000, 1200, 280, 110, 280], "Cu from the precursor alone, with no sink for its carbon": [2600, 13000, 0, 0, 0, 0.0063, 0.011], "Cu from the precursor alone, if its residues can form solids, and its carbon graphite, with no barrier": [2600, 13000, 0, 0, 0, 0.01, 0.021], "still_changing_in_the_last_cycle": "250 to 275 and 625 to 650 °C", "earlier_cycles_that_did_grow_where_the_last_doesn't,_if_ten_or_more": {"75 °C": 16}, "C left in broken ligands by its first dose": [4.6, 7.6, 13, 12, 17, 17, 16], "at_75_°C_where_the_cycles_give_no_growth": {"left_on_each_nm2": {"NH*": 7.1, "CH3C(O)O*": 6.2, "CH3C(CH)O*": 0.1}, "most_limiting_step": "CH2C(O)O* → CO2* + CH2*, in the dose and purge of O2. Its barrier on the bare face is 1.25 eV. Made ten times faster both ways, it raises the growth a few cycles later from 0.0092 to 2.3e+02, the most of 41 tried that pile up no residue. Over the last 20 of 200 more cycles the mean growth is 3.3e+02 with that haste, and 0.0088 without."}}, "optB88-vdW": {"outcomes": {"50 °C": "no growth of Cu, with solid CuO favoured", "75 to 150 °C": "unlimited growth, with solid C favoured", "175 to 200 °C": "unlimited growth, with solid Cu3N (which is unstable to its elements at 300 °C, and so stands for an impure film) favoured", "225 °C": "unlimited growth, with solid C favoured", "250 to 300 °C": "growth; the deposit rises steeply with a longer dose of Cu(P(CH3)3)(acac), to several layers", "325 to 650 °C": "unlimited growth, with solid C favoured"}, "°C": [100, 150, 200, 250, 300, 350, 400], "Cu in a cycle": [2100, 80000, 76000, 0.66, 5.1, 500, 690], "Cu from the precursor alone, with no sink for its carbon": [56000, 74000, 0.02, 0.01, 0.029, 0.029, 0], "the same if its residues can form solids": [56000, 74000, 0.025, 0.017, 0.029, 0.062, 0.11], "Cu from the precursor alone, if its residues can form solids, and its carbon graphite, with no barrier": [56000, 74000, 0.025, 0.017, 0.029, 0.062, 0.12], "atoms a nm² in a cycle with longer doses of Cu(P(CH3)3)(acac)": {"250 °C, where a longer dose's amounts are still changing": {"times as long": [1, 10, 100, 1000], "Cu": [0.66, 0.59, 21, 22000]}, "275 °C, where a longer dose's amounts are still changing": {"times as long": [1, 10, 100], "Cu": [0.86, 1.9, 4900]}, "300 °C": {"times as long": [1, 10, 100], "Cu": [5.1, 1100, 4000]}}, "still_changing_in_the_last_cycle": "75, 225 to 300 and 600 to 625 °C", "earlier_cycles_that_did_grow_where_the_last_doesn't,_if_ten_or_more": {"50 °C": 46}, "C left in broken ligands by its first dose": [0.081, 0.45, 4.9, 16, 17, 15, 12], "at_50_°C_where_the_cycles_give_no_growth": {"left_on_each_nm2": {"O*": 8.2, "CH3C(O)O*": 5.8, "NH*": 0.64, "CuO(acac)*": 0.19}, "most_limiting_step": "Cu(P(CH3)3)(acac)* + O* → Cu(CH3C(O)CHC(CH2)O)(P(CH3)3)* + OH*, in the dose and purge of Cu(P(CH3)3)(acac). Its barrier on the bare face is 0.49 eV. Made ten times faster both ways, it raises the growth a few cycles later from 0.0059 to 0.079, the most of 24 tried that pile up no residue. Over the last 20 of 200 more cycles the mean growth is 0.1 with that haste, and 0.006 without."}}, "RPBE": {"outcomes": {"50 to 175 °C": "no growth of Cu, with solid Cu2O favoured", "200 to 650 °C": "no growth of Cu"}, "°C": [100, 150, 200, 250, 300, 350, 400], "Cu in a cycle": [0, 0, 0, 0, 0, 0, 0], "Cu from the precursor alone, with no sink for its carbon": [0, 0, 0, 0, 0, 0, 0], "Cu from the precursor alone, if its residues can form solids, and its carbon graphite, with no barrier": [0, 0, 0, 0, 0, 0, 0], "C left in broken ligands by its first dose": [0, 0, 0, 0, 0, 0, 0], "at_400_°C_where_the_cycles_give_no_growth": {"left_on_each_nm2": {}, "most_limiting_step": "Cu(P(CH3)3)(acac)* → Cu(P(CH3)3)* + acac*, in the dose and purge of Cu(P(CH3)3)(acac). Its barrier on the bare face is 0.37 eV. Made ten times faster both ways, it raises the growth a few cycles later from 6.2e-06 to 4.9e-05, the most of 57 tried that pile up no residue. Over the last 20 of 200 more cycles the mean growth is 4.9e-05 with that haste, and 6.2e-06 without."}}, "rev-vdW-DF2, if every adsorbate crowds every other": {"50 °C": "no growth of Cu, with solid CuO favoured", "75 to 100 °C": "no growth of Cu, with solid Cu3N (which is unstable to its elements at 300 °C, and so stands for an impure film) favoured", "125 °C": "no growth of Cu", "150 °C": "unlimited growth, with solid Cu3N (which is unstable to its elements at 300 °C, and so stands for an impure film) favoured", "175 to 200 °C": "unlimited growth", "225 to 650 °C": "unlimited growth, with solid C favoured"}}, "one_simulated_cycle": {"about": "Cycle 100 of rev-vdW-DF2's simulation at 275 °C, on each nm². Only the largest amounts are given.", "doses": [{"dose": "Cu(P(CH3)3)(acac)", "gases_given_off_less_taken_up": {"NH3(g)": 0.92, "P(CH3)3(g)": 0.39, "Cu(P(CH3)3)(acac)(g)": -0.39, "CH2CO(g)": 0.31, "CO(g)": 0.29, "NHNH(g)": 0.05, "Cu(acac)2(g)": 0.038}, "left_after_its_purge": {"CN*": 6.1, "NH*": 1.9, "N*": 0.85, "C2*": 0.29}}, {"dose": "O2", "gases_given_off_less_taken_up": {"O2(g)": -5.2, "N2(g)": 0.82, "NHNH(g)": 0.52, "CO2(g)": 0.51, "H2O(g)": 0.43, "CO(g)": 0.082, "NO(g)": 0.01}, "left_after_its_purge": {"O*": 8.9, "CN*": 6.2}}, {"dose": "NH3", "gases_given_off_less_taken_up": {"H2O(g)": 8.9, "NH3(g)": -8.3, "NHNH(g)": 1.9, "N2(g)": 0.34, "HCN(g)": 0.021}, "left_after_its_purge": {"CN*": 6.2, "NH*": 3.3, "N*": 0.51}}]}, "simulated_window_up_to_400_°C": {"rev-vdW-DF2": "none", "r²SCAN+rVV10": "none", "optB88-vdW": "none", "RPBE": "none", "agreement": "No functional has one.", "rev-vdW-DF2, if every adsorbate crowds every other": "none", "solids_within_a_cycle": "At 275 °C rev-vdW-DF2 favours solid C after Cu(P(CH3)3)(acac), by 1.24 eV an atom; and CuO after O2, by 0.35 eV an atom. The model keeps such atoms on top, for another dose to remove, so a real film may be less pure, or that solid."}}